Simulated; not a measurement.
{"formula": "Ba2MnF6", "space_group": "I4/mmm", "property": "electric field gradients and quadrupole couplings", "method": {"name": "r²SCAN+U (U = 1.7 eV on Mn)", "program": "dft", "known_error": "In our tests on 74 crystals, none a known magnet or with a U, 83 quadrupole couplings lay typically 10% from the measured ones, but small ones can be far off, and in four salts with nearly degenerate d orbitals Fe's Mössbauer splittings were mostly 1.6 to 3 times too large."}, "notes": ["The gradients are for atoms at rest. Vzz is the tensor's principal value of largest size. A coupling is the size of eQVzz/h, for the isotope's tabulated quadrupole moment Q (Stone, IAEA, INDC(NDS)-0833, 2021). A site's number counts its element's sites in the structure's order.", "The gradients are those of the magnetic state, whose order, uneven filling of the orbitals or slight distortion can give a site a gradient or an asymmetry that the structure's symmetry forbids. Where it makes a site's atoms differ, the largest is given. An NQR line leaves out the hyperfine field of that order, which would split it.", "The remaining notes are on the crystal's structure and ground state.", "In our tests on five chlorides and bromides, the gap in r²SCAN with a U was up to 1.5 eV too narrow. We have tested no fluoride, whose gap may be several eV too narrow.", "r²SCAN+U can choose the wrong magnetic order, or give one to a crystal that really has none."], "caution": "The crystal's structure or ground state is in some doubt; see the notes after the results.", "values": {"sites": {"Ba": {"Vzz_1e21_V_per_m2": 3.06, "asymmetry": 0.0, "isotope": "137Ba", "quadrupole_coupling_size_MHz": 17.5, "highest_NQR_line_MHz": 8.73}, "Mn": {"Vzz_1e21_V_per_m2": -3.07, "asymmetry": 0.0, "Vzz_axis": "along c (towards a neighbouring F)", "isotope": "55Mn", "quadrupole_coupling_size_MHz": 24.5, "highest_NQR_line_MHz": 7.36}, "F1": {"Vzz_1e21_V_per_m2": 4.47, "asymmetry": 0.05}, "F2": {"Vzz_1e21_V_per_m2": 0.74, "asymmetry": 0.0}, "F3": {"Vzz_1e21_V_per_m2": 1.3, "asymmetry": 0.0}}}, "structure": {"cell": {"a": 4.195, "c": 16.146}, "sites": [["Ba", "4e", 0, 0, 0.3456], ["Mn", "2a", 0, 0, 0], ["F", "4c", 0, 0.5, 0], ["F", "4d", 0, 0.5, 0.25], ["F", "4e", 0, 0, 0.1268]], "relaxed_in": "r²SCAN+U (U = 1.7 eV on Mn)", "starting_structure": "a calculated one from the Alexandria database"}, "ground_state": {"method": "r²SCAN+U", "program": "dft", "energy_above_hull_meV_per_atom": 23, "magnetic_order": "antiferromagnetic"}, "notes_on_the_results": {"notes": ["By Löwdin's projections, Mn's d orbitals hold 5.22 electrons, and dxy + dx²−y² − (dxz + dyz)/2 − dz² is −0.02, with z along the axis of Vzz. These counts move charge from anions to cations, so they compare only between sites with like neighbours, and to about 0.03 electron. A positive imbalance makes Vzz more positive, but uneven p orbitals, which aren't counted, often outweigh it.", "The remaining notes are on the crystal's structure and ground state.", "Another structure of this formula, one from Alexandria in space group P-3m1, lies 11 meV per atom below the crystal."]}, "run_times": {"this_property": ["r²SCAN+U single point with electric field gradients (18 atoms, 160 k-points, spin-polarised): 27 s on 16 vCPUs (AMD EPYC).", "r²SCAN+U single point (18 atoms, 160 k-points, spin-polarised): 33 s on 16 vCPUs (AMD EPYC).", "Together these used 16 vCPU-minutes."]}}